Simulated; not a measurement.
{"formula": "LiNO3", "space_group": "R-3c", "property": "relaxed structure and ground state", "method": {"name": "RPBE", "program": "dft", "in_general": "The crystal is relaxed with density functional theory in a plane-wave PAW code, using RPBE, a GGA functional, with spin. DFT starts from a learned potential's guess (PET-MAD or PET-OMat) where that lies near the starting structure, and from the starting structure too where the guess goes far. A few collinear magnetic orders are tried wherever a moment survives, and the relaxation keeps the starting symmetry unless such an order lowers it. All this is at 0 K, for perfectly ordered crystals, without zero-point energy, spin–orbit coupling, a Hubbard U or long-range dispersion forces."}, "structure": {"cell": {"a": 4.865, "c": 16.166}, "sites": [["Li", "6b", 0, 0, 0], ["N", "6a", 0, 0, 0.25], ["O", "18e", 0.2607, 0, 0.25]], "relaxed_in": "RPBE", "starting_structure": "a calculated one from the Materials Project", "before_relaxation": {"space_group": "R-3c", "cell": {"a": 4.655, "c": 14.836}, "sites": [["Li", "6b", 0, 0, 0], ["N", "6a", 0, 0, 0.25], ["O", "18e", 0.2702, 0, 0.25]]}}, "values": {"volume_Å3_per_atom": 11.05, "density_g_per_cm3": 2.07, "formation_energy_eV_per_atom": -0.822, "band_gap_eV": 3.06, "least_direct_gap_eV": 3.43, "magnetic_order": "none"}, "notes_on_the_results": {"notes": ["Relaxed LiNO₃: space group R-3c, 10 atoms in the primitive cell, 11.05 Å³ per atom, 2.07 g/cm³", "Neighbours: Li has 6 O at 2.27 Å [LiO₆ octahedron]. N has 3 O at 1.27 Å. O has 1 N at 1.27 Å and 2 Li at 2.27 Å. The shortest Li–Li distance is 3.89 Å.", "Formation energy: −0.822 eV per atom, from bcc Li (space group Im-3m), N₂ molecules and O₂ molecules.", "Magnetism: no moments survive from a start with parallel spins.", "Band gap (RPBE): 3.06 eV, indirect, from a point near k = (0.24, 0.38, 1) to Γ. The least direct gap is 3.43 eV, at the zone-boundary point k = (0, 0.5, 1). Here k is in the reciprocal axes of the conventional cell."]}, "run_times": {"this_calculation": ["RPBE single point, 2 runs (10 atoms): 3 s (108 k-points, spin-polarised) and 4 s (432 k-points) on 4 vCPUs (AMD EPYC).", "RPBE relaxation, 2 runs (10 atoms, 108 k-points): 3 s (2 steps) and 4 s (7 steps) on 4 vCPUs (AMD EPYC).", "RPBE single point with band energies, 3 runs (10 atoms, 108 k-points): from 3 s (bands at 19 k-points) to 4 s (bands at 50 k-points) on 4 vCPUs (AMD EPYC), summing to 11 s.", "Together these used 1.7 vCPU-minutes."]}}